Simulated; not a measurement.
{"formula": "La2CuAg", "space_group": "Pmn2_1", "property": "plasma frequency and Fermi velocity", "method": {"name": "r²SCAN", "program": "The DFT code and BoltzTraP2 26.3.1", "known_error": "In our tests on 28 metals, its plasma frequencies missed the measured ones by 13% in the median and were mostly too high, most of all in the magnets Fe and FeSn, at 1.7 and 2.6 times the measured."}, "notes": ["BoltzTraP2 interpolated the bands from 2898 irreducible k-points. The sums over the Fermi surface are at 300 K, without spin–orbit coupling. The plasma frequency is Drude's, unscreened. All electrons are taken to have one mean free path λ, which isn't calculated. Correlations that make electrons heavier are left out."], "structure": {"cell": {"a": 4.804, "b": 7.702, "c": 5.799}, "sites": [["La", "2a", 0, 0.072, 0], ["La", "2a", 0, 0.5699, 0.2668], ["Cu", "2a", 0, 0.2142, 0.5034], ["Ag", "2a", 0, 0.7148, 0.768]], "relaxed_in": "r²SCAN", "starting_structure": "a calculated one from the Open Quantum Materials Database"}, "values": {"plasma_frequency_eV": 2.27, "rms_fermi_velocity_1e5_m_per_s": 3.28, "resistivity_times_mean_free_path_1e-16_ohm_m2": 34.7, "lowest_plasma_frequency_eV": 1.85, "highest_plasma_frequency_eV": 2.74, "resistivity_times_mean_free_path_along_best_axis_1e-16_ohm_m2": 26.3, "resistivity_times_mean_free_path_along_worst_axis_1e-16_ohm_m2": 43.4}, "ground_state": {"method": "r²SCAN", "program": "dft", "energy_above_hull_meV_per_atom": 20, "magnetic_order": "none"}, "notes_on_the_results": {"notes": ["The plasma frequency is 2.74 eV along b, 2.13 along c and 1.85 along a, with a root mean square of 2.27. On their own k-mesh, these sums have 0.49 states per eV and atom at the Fermi level.", "The resistivity times λ is 26.3 × 10⁻¹⁶ Ω m² along b, 39.4 along c and 43.4 along a, with a harmonic mean of 34.7."]}, "run_times": {"this_property": ["r²SCAN single point with band energies (8 atoms, 224 k-points, bands at 72 k-points): 40 s on 4 vCPUs (AMD EPYC).", "r²SCAN single point with band energies, 10 runs (8 atoms, 224 k-points): from 17 s (bands at 180 k-points) to 51 s (bands at 1,110 k-points) on 16 vCPUs (AMD EPYC), summing to 6.0 min.", "BoltzTraP2, band interpolation and Boltzmann transport, 5 runs (8 atoms, 8 bands): from 4 s (72 irreducible k-points) to 71 s (2,898 irreducible k-points) on 4 vCPUs (AMD EPYC), summing to 97 s.", "Together these used 1.7 vCPU-hours."]}}